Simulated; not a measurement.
{"formula": "Sr2CaPN", "space_group": "P4/mmm", "property": "infrared spectrum", "method": {"name": "r²SCAN, from the harmonic vibrations at Γ and the Born charges", "program": "dft", "known_error": "In our tests of r²SCAN on 200 measured infrared and Raman lines of 41 crystals, half of the frequencies were within 1.6% and nine in ten within 7%, soft ones worst, but no intensity was compared with a measurement."}, "notes": ["By symmetry, the optical modes are 3A2u + 4Eu, seen in infrared spectra alone; and B2u, seen in neither.", "Only a few kinds of bond are examined in naming a mode's motion, so it may also stretch others.", "The lines are at their harmonic, transverse frequencies, and a negative one is imaginary. Stability away from Γ wasn't calculated. Intensities are areas, averaged over directions and for a mole of the formula as it's written. A relative one has the largest as 100, and is null where symmetry forbids the line. Brackets give the direction of the field that is absorbed. Only the main shares of the kinetic energy are given."], "structure": {"cell": {"a": 5.053, "c": 4.723}, "sites": [["Sr", "2e", 0, 0.5, 0.5], ["Ca", "1a", 0, 0, 0], ["P", "1c", 0.5, 0.5, 0], ["N", "1b", 0, 0, 0.5]], "relaxed_in": "r²SCAN", "starting_structure": "a calculated one from the Alexandria database"}, "values": {"infrared_active_lines": 7, "strongest_line_cm-1": 320, "its_intensity_km_per_mol": 2225, "total_intensity_km_per_mol": 5680, "highest_polar_longitudinal_frequency_cm-1": 442, "lines": [{"frequency_cm-1": -23, "symmetry": "Eu (⊥ c)", "relative_intensity": 50, "raman_active": false, "kinetic_energy": "Ca 48%, P 48%"}, {"frequency_cm-1": 65, "symmetry": "B2u", "relative_intensity": null, "raman_active": false, "kinetic_energy": "Sr 100%"}, {"frequency_cm-1": 75, "symmetry": "Eu (⊥ c)", "relative_intensity": 24, "raman_active": false, "kinetic_energy": "Sr 60%, P 27%"}, {"frequency_cm-1": 117, "symmetry": "A2u (∥ c)", "relative_intensity": 26, "raman_active": false, "kinetic_energy": "P 80%, Sr 18%"}, {"frequency_cm-1": 202, "symmetry": "Eu (⊥ c)", "relative_intensity": 0, "raman_active": false, "kinetic_energy": "Sr 63%, Ca 26%"}, {"frequency_cm-1": 225, "symmetry": "A2u (∥ c)", "relative_intensity": 1, "raman_active": false, "kinetic_energy": "Ca 56%, N 22%"}, {"frequency_cm-1": 320, "symmetry": "Eu (⊥ c)", "relative_intensity": 100, "raman_active": false, "kinetic_energy": "N 91%", "motion": "stretches Sr–N"}, {"frequency_cm-1": 323, "symmetry": "A2u (∥ c)", "relative_intensity": 54, "raman_active": false, "kinetic_energy": "N 71%, Ca 29%", "motion": "stretches Ca–N"}]}, "ground_state": {"method": "r²SCAN", "program": "dft", "energy_above_hull_meV_per_atom": 64, "magnetic_order": "none"}, "notes_on_the_results": {"notes": ["The Born charges, as means over directions and each element's atoms, are 2.44 for Sr, 2.67 for Ca, −3.33 for P and −4.22 for N.", "The remaining notes are on the crystal's structure and ground state.", "At its size, the gap in r²SCAN is typically 20 to 40% too narrow, by our tests, and can be under half the real one."]}, "run_times": {"this_property": ["r²SCAN DFPT Γ-point phonons, permittivity and Born charges with their ground state (5 atoms, 320 k-points, 1,100-point k-mesh for the density and further k-points of its own for the field's response): 36 s on 16 vCPUs (Intel Xeon).", "r²SCAN DFPT Γ-point phonons with their ground state (5 atoms, 1,296 k-points): 49 s on 16 vCPUs (Intel Xeon).", "Together these used 23 vCPU-minutes."]}}